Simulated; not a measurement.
{"reaction": "[Pb(NH₂OH)(H₂O)₅]²⁺ + NH₂OH ⇌ [Pb(NH₂OH)₂(H₂O)₄]²⁺ + H₂O", "what": "Binding of NH₂OH, to give Pb(II) with 2 × hydroxylamine, at a net charge of +2", "ligand": {"name": "hydroxylamine", "as_a_neutral_molecule": "NH₂OH", "SMILES_without_its_movable_protons,_and_with_its_donors_numbered": "[NH2:1][O-:2]"}, "about": "An equilibrium in water at 25 °C and infinite dilution, of the sort that decides what wet etches, cleans and polishes dissolve and keep in solution. A complex here has one central atom, and is given in its lowest form found, with whatever number of bound waters that has. Ions and ligands are crossed to fill series, so many of these species would really precipitate, polymerise or react further, or form too slowly to be seen, and none of that is considered.", "series": ["Binding of NH₂OH, to give M(II) with 2 × hydroxylamine, at a net charge of +2", "Binding of L, with a charge of 0, to give Pb(II) with 2 × L, at a net charge of +2", "Binding of NH₂OH, to give Pb(II) with n × hydroxylamine, at a net charge of +2"], "method": {"solvent": "There are two models of the water, both inside a continuum. The fuller one gives each solute 12 explicit outer waters, beyond any that are bound to its centre. The other has no outer waters. The continuum has no hydrogen bonds, and hydrates small or highly charged ions too weakly, so without outer waters a reaction that neutralises charge is often too favourable by many powers of ten.", "structures": "The learned potential OrbMol-v2, with a cheap continuum and corrections from DFT, searched the number of bound waters, the donors, the protons' places, the shape and the conformation. The lowest forms were then relaxed in B3LYP-D4 by PySCF, in C-PCM water with SMD's radii, with def2-SVP on H to F, def2-TZVP on heavier atoms (less the main groups' f functions), and diffuse functions on N, chalcogens and halogens. They were ranked by their free energy in ωB97M-V, the main method, less 8 kJ/mol for each bound water, which is our estimate of its gain from outer waters. The lowest was given outer waters, as were any close second and any likely form with one or two more bound waters, which may last only among outer ones. The lowest of those was then taken, by that method and the potential's vibrations, or by DFT's own where those were in doubt. It's used in every method. The model with no outer waters uses the form from which that cluster was begun, which needn't be its own lowest. Except under its clusters, a species is described below as it is with no outer waters.", "outer_waters": "The learned potential searched about 250 arrangements of the outer waters on that form, and B3LYP-D4 relaxed the whole of the likeliest cluster in which the solute keeps its protons and ligands. Its vibrations are from one-sided differences of DFT's forces, less the potential's estimate of their anharmonic error. A solute X has the chemical potential of X(H₂O)₁₂, less that of (H₂O)₁₂ at a twelfth of the liquid's concentration. One minimum so stands for the liquid's many arrangements. Bound waters may come off as it relaxes, which leaves more than 12 outer ones, and those further ones are subtracted at water's own chemical potential. The solute's conformation isn't searched again among the waters, so it may keep an inner hydrogen bond that they would really open. A free ligand, or an ion with only water's ligands, usually has the mean of two or three independent searches. Any CCSD(T) value with outer waters is ωB97M-V's, plus what CCSD(T) changes in the reaction without them, in which each proton is for this counted as H₃O⁺ less H₂O. There is none if a species has another form among the waters.", "free_energies": "All methods share the terms for nuclear motion: a rigid rotor with B3LYP-D4's unscaled harmonic vibrations, from differences of its forces, with Grimme's free-rotor entropy for modes under about 100 cm⁻¹. Small imaginary wavenumbers, which waters' nearly free turns often give, count as real. The terms include the spin's multiplicity and the symmetry number, which for a complex and its clusters is that of its donors on the nearest ideal polyhedron, halved if it's chiral and its ligand isn't. A linear complex has the whole molecule's, if that is larger. Other forms, conformers and orbital degeneracy aren't counted. Solutes are at 1 mol/L, and water is the pure liquid.", "energies": "Final energies are single points by PySCF, in the def2-TZVPD basis with density fitting, in SMD's continuum of water at 25 °C, with SMD18's radii for Br and I and at least 2 Å for each metal. Elements past Kr have def2's scalar-relativistic core potentials, and there is no other relativity, no spin–orbit coupling and no counterpoise correction. The second continuum is C-PCM, with 1.2 times the van der Waals radii (1.32 Å for H, and at least 2.4 Å for metals) and no surface tensions. The values in a vacuum are on the same structures. There most ions with two or more negative charges don't bind their last electrons, which only the basis holds in. CCSD(T) is a composite estimate of its basis limit in a vacuum, with ωB97M-V's solvation energy added: Hartree–Fock in quadruple zeta, MP2's correlation extrapolated from triple and quadruple zeta (both by PySCF), and Psi4's DLPNO-CCSD(T) less its local MP2 in triple zeta, with its normal cut-offs, but for a tight one on pairs and looser ones on triples. The bases are jun-cc-pV(n+d)Z for H, B to F and Al to Cl, cc-pwCVnZ for the d block, and aug-cc-pwCVnZ less its highest diffuse shell for the heavier p block, with core potentials from Cu on. The d block's outer cores and the heavier p block's d shells are correlated, and other cores are frozen. On 14 small reactions of ours, the local approximation was 0.014 eV (0.6% of their mean size) from canonical CCSD(T) on average, and at most 0.04 eV (3%), and bound every complex a little too weakly.", "water": "With outer waters, a water molecule's chemical potential is the step from (H₂O)₁₂ to (H₂O)₁₃, by the means of about 16 searches of each. Without them, it's that of one molecule in the continuum, at 55.34 mol/L.", "properties": "Charges, spins and Wiberg's bond orders are of ωB97M-V's orbitals in SMD, in intrinsic atomic orbitals that are built on the free atoms' Hartree–Fock orbitals. The frontier levels are that calculation's too, where the lowest empty one is often a diffuse state, and the dipole is about the centre of mass.", "tests": "Of 464 species that were searched again with twice the starts, 13 came out over 14 kJ/mol lower with outer waters, which is 2.5 powers of ten in a constant, and 13 as much higher. The largest fall was 25 kJ/mol. Of 925 searches of outer waters on ions that had several, 1 ended over 25 kJ/mol above their middle one, or the lower of two. Such a stray is left out, but wouldn't be noticed in a complex with a ligand, which nearly always has only one. In 189 reactions with no outer waters, ωB97M-V/def2-QZVPPD was 2.9 kJ/mol from the main method on average (4.2% of their free energies' mean size). In 189 reactions with no outer waters, ωB97M-V by Psi4 was 0.9 kJ/mol from the main method on average (1.3% of their free energies' mean size).", "runs": "The runs below include those on rival forms, whose warnings needn't apply to the forms that are used."}, "results": [{"model": "with 12 outer waters", "equation": "[Pb(NH₂OH)(H₂O)₅]²⁺ + NH₂OH ⇌ [Pb(NH₂OH)₂(H₂O)₄]²⁺ + H₂O", "known_error": "Against 553 binding constants that were measured, or follow from measured constants, ωB97M-V's values with 12 outer waters were 2.5 powers of ten off on average (50% of their mean size), with a mean error of +1.8. The other methods' average misses were: PBE0-D3(BJ) 3.3, r²SCAN-D4 2.9, CCSD(T) 2.5 (on 131). Between like-charged cases that differ only in the ion or the ligand, the 2741 changes were off by 67% of their measured mean size, and 92% of the 1754 of a power of ten or more had the right sign. Within one oxidation state, the 2708 changes were off by 67% of their measured mean size, and 92% of the 1736 of a power of ten or more had the right sign. The check of ωB97M-V, whose marks were 2 powers of ten, 50% and 85%, was missed. For the 270 with a ligand that we class, like this one, as binding by one donor, the mean error was +0.3, with a standard deviation of 1.9. For the 78 with this case's charges, the mean error was +2.4, with a standard deviation of 1.8. For the 24 with this ion, the mean error was +0.6, with a standard deviation of 2.6. Too few have this ligand to give an error for those.", "scatter": "Independent searches of one solute's outer waters scatter by about 6 kJ/mol, which here is a standard deviation of about 1.5 in the value.", "log₁₀ K of binding": {"ωB97M-V": 0.6, "PBE0-D3(BJ)": 1.5, "r²SCAN-D4": 0.7}, "agreement": "The 3 methods agree in sign, and span 0.9. They share the structures and the model of the water, whose errors aren't in that spread."}, {"model": "with no outer waters", "equation": "[Pb(NH₂OH)(H₂O)₅]²⁺ + NH₂OH ⇌ [Pb(NH₂OH)₂(H₂O)₃]²⁺ + 2 H₂O", "known_error": "Against 553 binding constants that were measured, or follow from measured constants, ωB97M-V's values with no outer waters were 9.3 powers of ten off on average (185% of their mean size), with a mean error of +9.3. The other methods' average misses were: PBE0-D3(BJ) 10.0, r²SCAN-D4 10.1, LC-ωPBE-D3(BJ) 10.4, CCSD(T) 9.1 (on 188). Between like-charged cases that differ only in the ion or the ligand, the 2741 changes were off by 121% of their measured mean size, and 93% of the 1754 of a power of ten or more had the right sign. Within one oxidation state, the 2708 changes were off by 120% of their measured mean size, and 93% of the 1736 of a power of ten or more had the right sign. The check of ωB97M-V, whose marks were 2 powers of ten, 50% and 85%, was missed. For the 270 with a ligand that we class, like this one, as binding by one donor, the mean error was +6.9, with a standard deviation of 5.1. For the 78 with this case's charges, the mean error was +4.3, with a standard deviation of 3.5. For the 24 with this ion, the mean error was +7.2, with a standard deviation of 5.2. Too few have this ligand to give an error for those.", "log₁₀ K of binding": {"ωB97M-V": 3.0, "PBE0-D3(BJ)": 4.3, "r²SCAN-D4": 3.4, "LC-ωPBE-D3(BJ)": 4.3, "CCSD(T)": 3.5}, "agreement": "The 5 methods agree in sign, and span 1.3, or 43% of ωB97M-V's value. They share the structures and the model of the water, whose errors aren't in that spread.", "in_another_continuum": {"ωB97M-V in C-PCM": 1.0}}], "free_energy's_parts_kJ_per_mol": {"ωB97M-V energy in a vacuum": 63.1, "ωB97M-V SMD solvation": -75.1, "B3LYP-D4 nuclear motion, with spin and symmetry": -4.9, "total with no outer waters": -16.9, "ωB97M-V change to the model with outer waters": 13.3, "total with 12 outer waters": -3.6}, "species": [{"species": "[Pb(NH₂OH)(H₂O)₅]²⁺", "spin": "singlet", "coordination_number": 6, "shape": "distorted pentagonal pyramidal", "bonds_to_the_centre": [{"donor": "O on N of NH₂OH", "B3LYP-D4_lengths_Å": [2.342], "ωB97M-V_bond_orders": [0.42]}, {"donor": "H₂O", "B3LYP-D4_lengths_Å": [2.611, 2.616, 2.685, 2.818, 2.831], "ωB97M-V_bond_orders": [0.2, 0.2, 0.17, 0.13, 0.13]}], "ωB97M-V_charges_e": {"Pb": 1.29, "NH₂OH": 0.19, "H₂O, on average": 0.1}, "the_ligands'_movable_protons_are_on": {"amine N": 1}, "most_positive_proton": {"on": "O", "ωB97M-V_charge_e": 0.425, "B3LYP-D4_bond_length_Å": 0.971}, "ωB97M-V_levels_eV": {"highest filled": -10.36, "lowest empty": 0.523}, "ωB97M-V_dipole_D": 4.83, "ωB97M-V_SMD_solvation_energy_kJ_per_mol": -855.1, "CCSD_T1_diagnostic": 0.0117, "B3LYP-D4_zero_point_energy_kJ_per_mol": 423.3, "symmetry_number": 5, "searched": {"relaxations by the learned potential": 528, "constitutions ranked by DFT": 79, "forms that DFT began to relax": 12}, "other_forms": [{"form": "[Pb(NH₂OH)(H₂O)₅]²⁺", "spin": "singlet", "shape": "pentagonal pyramidal", "donors": {"amine N of NH₂OH": 1, "H₂O": 5}, "the_ligands'_movable_protons_are_on": {"O on N": 1}, "free_energy_above_it_with_no_outer_waters_kJ_per_mol": {"ωB97M-V": 4.5, "PBE0-D3(BJ)": 6.6, "r²SCAN-D4": 8.2, "LC-ωPBE-D3(BJ)": 6.6}}, {"form": "[Pb(NH₂OH)(H₂O)₃]²⁺", "spin": "singlet", "shape": "seesaw", "donors": {"O on N of NH₂OH": 1, "H₂O": 3}, "the_ligands'_movable_protons_are_on": {"amine N": 1}, "free_energy_above_it_with_no_outer_waters_kJ_per_mol": {"ωB97M-V": -10.9, "PBE0-D3(BJ)": -13.6, "r²SCAN-D4": -6.7, "LC-ωPBE-D3(BJ)": -18.0}}], "forms_compared_with_outer_waters": {"about": "Each is from its own search, and as DFT left it. Their free energies are by ωB97M-V and the learned potential's vibrations, and are unsure by about 10 kJ/mol. ", "forms": [{"form": "[Pb(NH₂OH)(H₂O)₅]²⁺", "spin": "singlet", "shape": "pentagonal pyramidal", "donors": {"O on N of NH₂OH": 1, "H₂O": 5}, "the_ligands'_movable_protons_are_on": {"amine N": 1}, "free_energy_kJ_per_mol": 0}, {"form": "[Pb(NH₂OH)(H₂O)₄]²⁺", "spin": "singlet", "shape": "square pyramidal", "donors": {"O on N of NH₂OH": 1, "H₂O": 4}, "the_ligands'_movable_protons_are_on": {"amine N": 1}, "free_energy_kJ_per_mol": 2}]}, "its_clusters_with_outer_waters": [{"hydrogen_bonds_given_to_the_outer_waters": 12, "hydrogen_bonds_taken_from_them": 5, "ωB97M-V_charge_on_them_e": 0.34, "B3LYP-D4_bonds_to_the_centre_Å": {"O on N of NH₂OH": [2.404], "H₂O": [2.638, 2.655, 2.698, 2.712, 2.82]}, "ωB97M-V_chemical_potential_less_that_with_no_outer_waters_kJ_per_mol": -10.2}]}, {"species": "NH₂OH", "spin": "singlet", "the_ligands'_movable_protons_are_on": {"O on N": 1}, "most_positive_proton": {"on": "O", "ωB97M-V_charge_e": 0.421, "B3LYP-D4_bond_length_Å": 0.969}, "ωB97M-V_most_negative_donor's_charge_e": -0.55, "ωB97M-V_levels_eV": {"highest filled": -10.035, "lowest empty": 1.509}, "ωB97M-V_dipole_D": 0.78, "ωB97M-V_SMD_solvation_energy_kJ_per_mol": -21.9, "CCSD_T1_diagnostic": 0.0104, "B3LYP-D4_zero_point_energy_kJ_per_mol": 104.1, "symmetry_number": 1, "searched": {"relaxations by the learned potential": 132, "constitutions ranked by DFT": 2, "forms that DFT began to relax": 3}, "its_clusters_with_outer_waters": [{"hydrogen_bonds_given_to_the_outer_waters": 2, "hydrogen_bonds_taken_from_them": 2, "ωB97M-V_charge_on_them_e": -0.06, "ωB97M-V_chemical_potential_less_that_with_no_outer_waters_kJ_per_mol": 6.5}, {"hydrogen_bonds_given_to_the_outer_waters": 2, "hydrogen_bonds_taken_from_them": 2, "ωB97M-V_charge_on_them_e": -0.05, "ωB97M-V_chemical_potential_less_that_with_no_outer_waters_kJ_per_mol": 9.8}, {"hydrogen_bonds_given_to_the_outer_waters": 1, "hydrogen_bonds_taken_from_them": 2, "ωB97M-V_charge_on_them_e": -0.06, "ωB97M-V_chemical_potential_less_that_with_no_outer_waters_kJ_per_mol": 15.2}]}, {"species": "[Pb(NH₂OH)₂(H₂O)₃]²⁺", "spin": "singlet", "coordination_number": 5, "shape": "irregular, and nearest to square pyramidal", "bonds_to_the_centre": [{"donor": "O on N of NH₂OH", "B3LYP-D4_lengths_Å": [2.384], "ωB97M-V_bond_orders": [0.37]}, {"donor": "amine N of NH₂OH", "B3LYP-D4_lengths_Å": [2.584], "ωB97M-V_bond_orders": [0.32]}, {"donor": "H₂O", "B3LYP-D4_lengths_Å": [2.597, 2.648, 2.835], "ωB97M-V_bond_orders": [0.21, 0.19, 0.13]}], "ωB97M-V_charges_e": {"Pb": 1.3, "NH₂OH, on average": 0.18, "H₂O, on average": 0.12}, "the_ligands'_movable_protons_are_on": {"amine N": 1, "O on N": 1}, "most_positive_proton": {"on": "O", "ωB97M-V_charge_e": 0.428, "B3LYP-D4_bond_length_Å": 0.971}, "ωB97M-V_levels_eV": {"highest filled": -10.249, "lowest empty": 0.517}, "ωB97M-V_dipole_D": 8.99, "ωB97M-V_SMD_solvation_energy_kJ_per_mol": -890.5, "CCSD_T1_diagnostic": 0.0122, "B3LYP-D4_zero_point_energy_kJ_per_mol": 413.4, "symmetry_number": 1, "searched": {"relaxations by the learned potential": 220, "constitutions ranked by DFT": 32, "forms that DFT began to relax": 9}, "other_forms": [{"form": "[Pb(NH₂OH)₂(H₂O)₂]²⁺", "spin": "singlet", "shape": "seesaw", "donors": {"O on N of NH₂OH": 1, "amine N of NH₂OH": 1, "H₂O": 2}, "the_ligands'_movable_protons_are_on": {"amine N": 1, "O on N": 1}, "free_energy_above_it_with_no_outer_waters_kJ_per_mol": {"ωB97M-V": -1.2, "PBE0-D3(BJ)": -3.0, "r²SCAN-D4": -0.4, "LC-ωPBE-D3(BJ)": -4.8}}, {"form": "[Pb(NH₂OH)₂(H₂O)]²⁺", "spin": "singlet", "shape": "trigonal pyramidal", "donors": {"O on N of NH₂OH": 2, "H₂O": 1}, "the_ligands'_movable_protons_are_on": {"amine N": 2}, "free_energy_above_it_with_no_outer_waters_kJ_per_mol": {"ωB97M-V": 3.0, "PBE0-D3(BJ)": 0.6, "r²SCAN-D4": 4.9, "LC-ωPBE-D3(BJ)": -3.8}}], "B3LYP-D4_harmonic_wavenumbers_cm⁻¹": "17 51 64 73 82 92 100 106 116 151 169 182 188 200 206 224 250 263 276 285 298 329 335 355 417 441 487 799 1001 1061 1172 1204 1220 1317 1510 1539 1542 1570 1571 1578 1617 1625 3203 3268 3361 3447 3461 3527 3748 3753 3760 3826 3833 3841", "B3LYP-D4_atoms_Å": "Pb 0.000 0.000 0.000; N -3.215 0.222 0.152; O -2.144 0.126 1.034; H -4.100 0.309 0.672; H -3.083 1.051 -0.460; N -0.331 -2.227 1.267; O -1.571 -2.279 1.949; H 0.406 -2.362 1.967; H -0.297 -3.037 0.637; O -1.581 1.949 -1.319; O 0.441 0.634 2.479; O -1.613 -1.383 -1.580; H -1.345 2.850 -1.044; H -0.398 0.779 2.949; H -1.422 -2.336 -1.590; H -3.258 -0.607 -0.466; H -1.995 -1.409 1.709; H 0.915 1.479 2.551; H -1.570 -1.106 -2.509; H -1.522 1.958 -2.288", "forms_compared_with_outer_waters": {"about": "Each is from its own search, and as DFT left it. Their free energies are by ωB97M-V and the learned potential's vibrations, and are unsure by about 10 kJ/mol. ", "forms": [{"form": "[Pb(NH₂OH)₂(H₂O)₄]²⁺", "spin": "singlet", "shape": "octahedral", "donors": {"O on N of NH₂OH": 1, "amine N of NH₂OH": 1, "H₂O": 4}, "the_ligands'_movable_protons_are_on": {"amine N": 1, "O on N": 1}, "free_energy_kJ_per_mol": 0}, {"form": "[Pb(NH₂OH)₂(H₂O)₃]²⁺", "spin": "singlet", "shape": "square pyramidal", "donors": {"O on N of NH₂OH": 1, "amine N of NH₂OH": 1, "H₂O": 3}, "the_ligands'_movable_protons_are_on": {"amine N": 1, "O on N": 1}, "free_energy_kJ_per_mol": 18}]}, "its_clusters_with_outer_waters": [{"its_form_in_this_cluster": {"form": "[Pb(NH₂OH)₂(H₂O)₄]²⁺", "spin": "singlet", "shape": "octahedral", "donors": {"O on N of NH₂OH": 1, "amine N of NH₂OH": 1, "H₂O": 4}, "the_ligands'_movable_protons_are_on": {"amine N": 1, "O on N": 1}}, "hydrogen_bonds_given_to_the_outer_waters": 8, "hydrogen_bonds_taken_from_them": 5, "ωB97M-V_charge_on_them_e": 0.26, "B3LYP-D4_bonds_to_the_centre_Å": {"O on N of NH₂OH": [2.518], "amine N of NH₂OH": [2.578], "H₂O": [2.603, 2.634, 2.836, 2.922]}, "ωB97M-V_chemical_potential_less_that_with_no_outer_waters_kJ_per_mol": -4.5}], "the_first_cluster's_B3LYP-D4_atoms_Å": "Pb 0.000 0.000 0.000; N -3.201 0.019 0.693; O -2.090 -0.576 1.282; H -4.058 -0.194 1.221; H -3.036 1.047 0.649; N -0.177 -2.552 0.317; O -1.446 -3.006 0.774; H 0.526 -2.895 0.980; H 0.005 -3.029 -0.571; O -1.665 2.251 0.448; O 1.006 0.189 2.393; O -1.912 -0.518 -1.736; H -1.345 2.648 1.293; H 0.214 0.233 2.992; H -2.046 -1.466 -1.975; H -3.292 -0.303 -0.288; H -1.908 -2.141 1.015; H 1.376 1.108 2.360; H -1.689 -0.013 -2.549; H -1.323 2.790 -0.299; O 2.571 -1.364 -0.253; H 2.573 -2.319 -0.497; H 2.878 -1.362 0.681; O 1.948 2.958 -0.616; H 2.358 2.171 -1.048; H 1.080 3.078 -1.063; O 2.037 -4.161 2.246; H 2.385 -3.264 2.453; H 1.140 -4.192 2.643; O 1.814 2.752 2.053; H 1.883 2.851 1.062; H 2.619 3.139 2.427; O 2.484 -4.138 -0.495; H 2.333 -4.259 0.474; H 3.335 -4.565 -0.676; O -0.634 -4.052 3.221; H -1.028 -4.907 3.453; H -1.077 -3.778 2.385; O -1.337 0.273 3.716; H -1.300 -0.531 4.288; H -1.742 -0.035 2.863; O -0.807 3.024 2.953; H 0.152 3.010 2.738; H -0.978 2.158 3.374; O 3.085 0.767 -1.851; H 2.982 -0.040 -1.288; H 4.038 0.864 -1.989; O -0.548 3.289 -1.842; H -0.711 4.152 -2.251; H -0.738 2.620 -2.542; O -1.133 -2.091 5.137; H -0.938 -2.800 4.479; H -0.365 -2.083 5.729; O 3.004 -1.580 2.499; H 3.738 -1.289 3.059; H 2.277 -0.916 2.621; O -2.396 -3.227 -1.901; H -2.282 -3.330 -0.933; H -3.325 -3.446 -2.071; O -1.090 1.271 -3.683; H -0.293 1.004 -4.171; H -1.726 1.528 -4.370"}], "run_times": ["a search by a learned potential (OrbMol-v2, with a cheap continuum), with single points by B3LYP-D4 in C-PCM water in PySCF, 3 runs (3 to 24 atoms): 18 to 467 s each on 8 vCPUs (AMD EPYC).", "relaxation of the likeliest forms by B3LYP-D4 in C-PCM water, in PySCF, 4 runs (15 to 26 atoms): 39 to 718 s each on 8 vCPUs (AMD EPYC).", "a search by a learned potential (OrbMol-v2, with a cheap continuum), with single points and forces by B3LYP-D4 in C-PCM water in PySCF, 2 runs (21 to 24 atoms): 371 to 777 s each on 8 vCPUs (AMD EPYC, Intel Xeon).", "relaxation of the likeliest forms by B3LYP-D4 in C-PCM water, in PySCF, 2 runs (3 to 5 atoms): 17 to 33 s each on 4 vCPUs (AMD EPYC).", "vibrations by B3LYP-D4 in C-PCM water, in PySCF, 3 runs (3 to 14 atoms): 5 to 430 s each on 4 vCPUs (AMD EPYC).", "def2-TZVPD single points in PySCF, in four functionals in SMD water, and in ωB97M-V also in C-PCM and a vacuum, 14 runs (3 to 23 atoms): 11 to 572 s each on 4 vCPUs (AMD EPYC, Intel Xeon).", "vibrations by B3LYP-D4 in C-PCM water, in PySCF, 5 runs (15 to 21 atoms): 135 to 617 s each on 16 vCPUs (AMD EPYC, Intel Xeon).", "a search for forms with more bound waters by a learned potential (OrbMol-v2, with a cheap continuum), with single points by B3LYP-D4 in C-PCM water in PySCF, 2 runs (24 to 26 atoms): 95 to 111 s each on 8 vCPUs (AMD EPYC, Intel Xeon).", "a search of outer waters by a learned potential (OrbMol-v2, with a cheap continuum), 9 runs (41 to 62 atoms): 557 to 1,159 s each on 32 vCPUs (AMD EPYC, Intel Xeon).", "relaxation with outer waters by B3LYP-D4 in C-PCM water, in PySCF, 9 runs (41 to 62 atoms): 406 to 1,692 s each on 16 vCPUs (AMD EPYC, Intel Xeon).", "def2-TZVPD single points in PySCF, in three functionals in SMD water, 3 runs (57 to 62 atoms): 870 to 1,204 s each on 32 vCPUs (AMD EPYC).", "def2-TZVPD single points in PySCF, in three functionals in SMD water, 3 runs (51 to 56 atoms): 849 to 1,171 s each on 16 vCPUs (AMD EPYC, Intel Xeon).", "vibrations with outer waters by B3LYP-D4 in C-PCM water, in PySCF, 8 runs (41 to 62 atoms): 809 to 2,739 s each on 32 vCPUs (AMD EPYC, Intel Xeon).", "def2-TZVPD single points in PySCF, in three functionals in SMD water, 3 runs (41 atoms): 702 to 901 s each on 8 vCPUs (AMD EPYC, Intel Xeon).", "a search by a learned potential (OrbMol-v2, with a cheap continuum), with single points and forces by B3LYP-D4 in C-PCM water in PySCF (26 atoms): 614 s on 16 vCPUs (Intel Xeon)."]}